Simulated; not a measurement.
{"material": "amorphous SiO₂/largely crystalline HfO₂ with an oxide layer of P, at 10.9×10¹⁴ cations/cm²", "family": "thinner and thicker dipole layers between amorphous silica and largely crystalline hafnia", "design": {"dopant": "P", "codopant": null, "share": 50, "cations": 12}, "added_cations_1e14_per_cm2": {"P": 10.88}, "method": "Learned potentials made this structure. NEP89 quenched the two films, and PET-MAD relaxed them, and then, with every mass set to 25 u, melted the middle of the stack at 5000 K, held it at 3200 K for 4.5 ps, cooled it to 1400 K in 9 ps and then to 100 K, and relaxed it. r²SCAN at 500 eV (PAW, Γ point, dipole correction) then relaxed it for up to 12 steps, towards 0.12 eV/Å. Atoms tagged 0 stayed where the potentials put them, and those tagged 2 moved as one body. The undoped stacks' and crystalline oxides' values were calculated beforehand in the DFT code, with the same PAW files. A threshold shift is the vacuum step of a blank, which is the same stack with a layer of HfO₂, less this stack's. In trials with P alone, at eight cations a cell, no chain of bonds joined the silica to the hafnia in 3 of 16 cells. The shift of such a cell is that of two separate faces with the oxide between them, and not of a bonded gate stack. The blank's layer has as many cations as this one. What HSE06 adds to the blank is taken from a blank with eight. No cell was tested for whether bonds still join the silica to the hafnia.", "check_against_measurements": "At this dose the method failed its check. With La, Al and Y, mean shifts from the blank were 0.37 V off, where predicting no shift gives 0.29, though the three came out in the measured order. From the stack with no layer, which wasn't the check's zero, they were 0.20 V off. The measured values were interpolated or scaled from other doses, and the other elements and quantities are unchecked at this one. No measured shift was compared for P.", "limits": "There is no silicon channel, gate metal or fixed charge, and the layer was put at the interface by hand. The potentials have no explicit long-range electrostatics. PET-MAD's energies favour large dipoles more than r²SCAN's do, so it probably exaggerates differences between layers. The slab's free faces can set its gap. The melt's height is fixed by an assumed volume for each oxide, which the added thickness mostly repeats.", "note": "This is one small glass. Its step scatters from glass to glass by 0.6 to 1.2 V, depending on the layer, so only the mean of many is a prediction. A state's shares are as the DFT code divides it among the atoms, and another division would give other shares.", "zero_of_the_shifts": "The blank only adds HfO₂ to HfO₂, which should shift nothing, yet its vacuum step lies 0.41 ± 0.05 V from that of the stack with no layer, for an unknown cause. So the zero of these shifts is unsure by about that much, and those from the blank were mostly more negative than the measured ones.", "threshold_shift_of_all_cells_V": {"mean": -1.039, "standard_error": 0.156, "cells": 119, "mean_from_the_stack_with_no_layer": -0.634}, "r2SCAN": {"vacuum_step_hafnia_less_silica_eV": -2.187, "slab_gap_eV": 3.568, "highest_filled_state_shares": {"O": 0.94, "Si": 0.0, "Hf": 0.0, "P": 0.06}, "lowest_empty_state_shares": {"O": 0.4, "Si": 0.0, "Hf": 0.6, "P": 0.0}, "threshold_shift_V": 0.342, "largest_force_left_eV_per_angstrom": 0.397, "dopants": {"P": {"effective_coordination_number": 3.68, "oxygen_bond_angstrom": 1.533, "share_of_its_oxygens_on_Si": 0.11, "share_of_its_oxygens_on_Hf": 0.33}}, "Si_O_Si_bridges": 46, "oxygens_on_one_Si": 4, "O_O_bonds": 0}, "structure_from_the_learned_potentials": {"cell_angstrom": [10.5, 10.5, 32.0], "elements": "O O Si O O O O Si Si O O Si O O O Si O O Si Si Si O O Si O O O Si O O Si Si O O O O O Si Si O O O Si Si O O Si O O Si O O O O O O O O O Si O Si Si O O O O Si Si O O Si O Hf O Hf O Hf Hf O O Hf Hf O O O O Hf O O O O O O O Hf O Hf O Hf O Hf O O Hf O O Hf O O O Hf O Hf O O O O O Hf O O O Hf O O O O Hf Hf O Hf Hf Hf O O O Hf O O O O O Hf O P O O O O O O O O O O O O O P O P P O O O O O P P O O P O O P P O O O O P P P O O", "tags": "011101000101001110010010000011001100010010101110111010100001101011110111112211121121222211222112111112122111222222221111121112121221121222211222111111111111111111111111111111111111111111", "positions_angstrom": [[2.293, 9.936, 7.132], [10.03, 0.655, 11.33], [5.327, 7.462, 11.852], [3.174, 5.04, 11.062], [10.026, 10.475, 7.337], [9.478, 6.763, 11.995], [7.614, 9.796, 6.028], [3.198, 8.731, 6.537], [0.568, 2.601, 8.605], [4.023, 0.887, 12.209], [9.346, 1.275, 5.24], [4.713, 10.325, 11.24], [1.461, 1.271, 8.613], [9.196, 4.045, 5.372], [5.48, 3.074, 12.217], [6.515, 5.959, 9.68], [6.901, 7.699, 12.222], [6.15, 9.936, 8.184], [1.002, 10.329, 8.031], [6.89, 3.67, 11.672], [3.392, 6.002, 7.414], [3.493, 7.612, 7.69], [6.628, 4.437, 10.26], [0.441, 7.893, 5.737], [5.853, 1.203, 6.222], [0.282, 7.858, 7.379], [1.754, 5.787, 7.48], [6.083, 5.442, 6.679], [7.896, 6.712, 9.985], [4.159, 0.065, 9.695], [0.398, 6.431, 8.189], [9.341, 2.633, 6.161], [8.153, 2.661, 11.617], [3.78, 2.756, 10.26], [2.081, 8.043, 5.465], [0.166, 2.857, 7.063], [4.703, 9.292, 6.056], [3.072, 4.113, 9.709], [6.062, 10.117, 6.567], [10.09, 9.16, 5.156], [2.928, 5.09, 14.108], [6.029, 2.026, 8.683], [3.018, 5.723, 12.563], [9.2, 10.286, 5.932], [0.613, 9.563, 9.395], [1.57, 3.762, 9.212], [10.291, 9.669, 10.783], [9.614, 5.577, 7.593], [2.724, 2.988, 12.674], [4.027, 2.445, 11.839], [9.857, 2.636, 9.688], [6.267, 6.156, 8.122], [4.396, 6.546, 12.797], [4.55, 5.86, 6.212], [0.705, 8.665, 11.663], [10.116, 6.56, 5.225], [7.469, 5.895, 5.906], [5.995, 3.833, 6.683], [8.076, 2.392, 7.14], [5.679, 0.538, 9.255], [4.547, 8.864, 11.821], [9.087, 5.544, 6.017], [9.678, 2.22, 11.255], [3.85, 4.76, 8.383], [8.804, 8.995, 10.756], [1.576, 6.396, 12.364], [5.31, 6.76, 10.395], [0.481, 7.078, 11.428], [6.465, 2.39, 7.165], [7.253, 4.873, 12.753], [0.52, 6.616, 9.807], [8.244, 7.58, 11.301], [4.595, 4.714, 21.179], [8.13, 0.975, 22.739], [4.639, 0.515, 24.835], [8.131, 1.777, 26.414], [9.704, 4.634, 22.885], [1.159, 6.043, 22.644], [2.99, 3.474, 21.233], [6.377, 2.928, 26.842], [1.124, 7.682, 21.333], [6.562, 8.79, 21.468], [9.877, 4.362, 25.311], [7.384, 5.254, 21.02], [4.638, 5.765, 24.829], [9.884, 0.486, 26.788], [1.127, 0.52, 24.83], [4.633, 7.024, 26.411], [1.184, 4.54, 21.258], [6.154, 7.23, 22.756], [9.886, 8.178, 26.84], [8.134, 8.493, 25.027], [4.636, 8.492, 25.022], [6.28, 1.909, 22.91], [6.395, 4.593, 23.188], [4.632, 1.777, 26.414], [0.603, 10.3, 20.909], [4.66, 5.924, 22.772], [9.989, 9.894, 23.215], [6.24, 3.387, 21.409], [8.104, 2.636, 21.436], [1.128, 1.777, 26.412], [1.179, 5.587, 18.34], [1.128, 3.244, 25.021], [1.13, 7.028, 26.407], [6.456, 9.943, 23.21], [3.734, 5.962, 18.164], [10.025, 3.251, 21.06], [6.387, 0.486, 26.785], [4.63, 3.239, 25.019], [2.88, 5.735, 26.773], [9.884, 9.614, 25.314], [8.126, 5.77, 24.83], [2.879, 4.358, 25.308], [8.128, 3.243, 25.023], [1.122, 5.768, 24.827], [4.758, 9.717, 21.337], [2.89, 4.635, 23.157], [4.794, 8.163, 17.816], [9.842, 8.612, 21.57], [9.944, 7.131, 23.076], [2.881, 8.175, 26.839], [2.812, 1.96, 22.767], [4.598, 0.775, 22.638], [8.182, 7.542, 21.479], [6.381, 5.735, 26.787], [3.097, 7.146, 22.6], [6.381, 8.177, 26.844], [2.977, 8.62, 21.167], [6.386, 9.61, 25.316], [8.139, 0.519, 24.832], [1.17, 0.763, 22.82], [8.159, 6.039, 22.787], [6.379, 4.362, 25.313], [7.681, 6.203, 14.851], [9.878, 2.929, 26.84], [2.881, 0.486, 26.781], [8.132, 7.025, 26.415], [2.88, 2.926, 26.839], [0.938, 0.652, 18.455], [2.755, 9.856, 22.998], [1.133, 8.494, 25.017], [9.877, 5.736, 26.783], [2.884, 9.61, 25.314], [1.38, 2.039, 20.583], [8.219, 7.834, 18.83], [1.335, 1.013, 13.597], [7.781, 6.29, 18.705], [0.731, 5.746, 15.317], [9.684, 9.486, 15.514], [9.552, 8.079, 19.475], [10.074, 1.939, 22.695], [10.022, 2.149, 16.895], [4.593, 7.355, 20.206], [7.025, 8.577, 19.376], [2.837, 0.058, 20.006], [1.267, 3.344, 14.62], [9.298, 4.568, 19.657], [2.603, 4.4, 16.524], [7.962, 4.956, 14.159], [2.891, 3.794, 19.039], [2.424, 4.885, 18.078], [1.786, 4.768, 15.155], [9.55, 1.863, 19.453], [4.821, 10.213, 16.278], [8.178, 10.099, 21.319], [8.384, 8.174, 17.292], [6.22, 10.448, 14.016], [6.115, 9.878, 15.339], [3.873, 7.346, 18.838], [6.823, 3.908, 19.185], [8.679, 3.746, 14.525], [4.386, 8.648, 16.349], [3.074, 8.233, 15.914], [4.635, 2.155, 21.044], [8.775, 9.569, 16.625], [7.838, 4.951, 19.554], [0.258, 2.959, 12.292], [7.308, 10.156, 16.316], [5.709, 8.307, 15.471], [9.12, 10.458, 17.895], [9.951, 1.344, 18.092], [1.467, 0.626, 19.9], [1.374, 2.432, 13.321], [2.596, 8.084, 19.124], [6.247, 0.297, 10.777]]}, "structure_after_r2SCAN": {"cell_angstrom": [10.5, 10.5, 32.0], "elements": "O O Si O O O O Si Si O O Si O O O Si O O Si Si Si O O Si O O O Si O O Si Si O O O O O Si Si O O O Si Si O O Si O O Si O O O O O O O O O Si O Si Si O O O O Si Si O O Si O Hf O Hf O Hf Hf O O Hf Hf O O O O Hf O O O O O O O Hf O Hf O Hf O Hf O O Hf O O Hf O O O Hf O Hf O O O O O Hf O O O Hf O O O O Hf Hf O Hf Hf Hf O O O Hf O O O O O Hf O P O O O O O O O O O O O O O P O P P O O O O O P P O O P O O P P O O O O P P P O O", "tags": "011101000101001110010010000011001100010010101110111010100001101011110111112211121121222211222112111112122111222222221111121112121221121222211222111111111111111111111111111111111111111111", "positions_angstrom": [[2.293, 9.936, 7.132], [9.726, 0.571, 11.169], [5.408, 7.45, 11.863], [3.238, 4.981, 10.988], [10.026, 10.475, 7.337], [9.57, 6.688, 12.014], [7.614, 9.796, 6.028], [3.198, 8.731, 6.537], [0.568, 2.601, 8.605], [3.856, 0.804, 12.126], [9.346, 1.275, 5.24], [4.698, 10.285, 11.233], [1.461, 1.271, 8.613], [9.196, 4.045, 5.372], [5.251, 3.001, 12.196], [6.45, 5.913, 9.68], [6.982, 7.603, 12.245], [6.15, 9.936, 8.184], [1.002, 10.329, 8.031], [6.645, 3.58, 11.594], [3.392, 6.002, 7.414], [3.493, 7.612, 7.69], [6.315, 4.393, 10.234], [0.441, 7.893, 5.737], [5.853, 1.203, 6.222], [0.282, 7.858, 7.379], [1.754, 5.787, 7.48], [6.083, 5.442, 6.679], [7.917, 6.403, 10.088], [4.158, -0.02, 9.676], [0.398, 6.431, 8.189], [9.341, 2.633, 6.161], [7.907, 2.596, 11.417], [3.73, 2.668, 10.123], [2.081, 8.043, 5.465], [0.166, 2.857, 7.063], [4.703, 9.292, 6.056], [3.063, 4.068, 9.648], [6.062, 10.117, 6.567], [10.09, 9.16, 5.156], [2.905, 4.873, 13.83], [6.029, 2.026, 8.683], [3.094, 5.72, 12.428], [9.2, 10.286, 5.932], [0.609, 9.552, 9.382], [1.532, 3.774, 9.22], [10.184, 9.609, 10.701], [9.614, 5.577, 7.593], [2.416, 2.849, 12.342], [3.835, 2.346, 11.712], [9.78, 2.611, 9.589], [6.267, 6.156, 8.122], [4.493, 6.459, 12.753], [4.55, 5.86, 6.212], [0.622, 8.713, 11.664], [10.116, 6.56, 5.225], [7.469, 5.895, 5.906], [5.995, 3.833, 6.683], [8.076, 2.392, 7.14], [5.661, 0.533, 9.248], [4.637, 8.855, 11.916], [9.087, 5.544, 6.017], [9.428, 2.14, 11.098], [3.85, 4.76, 8.383], [8.781, 8.779, 10.597], [1.741, 6.535, 12.248], [5.347, 6.881, 10.353], [0.524, 7.118, 11.409], [6.465, 2.39, 7.165], [7.079, 4.732, 12.72], [0.538, 6.638, 9.797], [8.297, 7.401, 11.297], [4.554, 4.526, 20.506], [8.101, 0.825, 22.038], [4.602, 0.349, 24.126], [8.094, 1.611, 25.705], [9.638, 4.466, 22.199], [1.131, 5.897, 21.953], [2.965, 3.276, 20.646], [6.34, 2.762, 26.134], [1.094, 7.505, 20.628], [6.529, 8.628, 20.776], [9.84, 4.197, 24.603], [7.24, 5.153, 20.312], [4.601, 5.599, 24.121], [9.847, 0.321, 26.08], [1.09, 0.354, 24.122], [4.596, 6.859, 25.702], [1.161, 4.347, 20.638], [6.14, 7.078, 22.09], [9.849, 8.012, 26.132], [8.097, 8.327, 24.319], [4.598, 8.326, 24.314], [6.254, 1.757, 22.218], [6.363, 4.429, 22.481], [4.594, 1.611, 25.705], [0.588, 10.097, 20.19], [4.647, 5.768, 22.067], [9.961, 9.729, 22.506], [6.206, 3.218, 20.694], [8.068, 2.486, 20.741], [1.091, 1.612, 25.704], [1.227, 5.421, 17.979], [1.091, 3.078, 24.313], [1.093, 6.862, 25.699], [6.418, 9.792, 22.507], [3.767, 5.677, 17.659], [9.989, 3.122, 20.388], [6.35, 0.321, 26.077], [4.594, 3.073, 24.31], [2.843, 5.569, 26.065], [9.846, 9.449, 24.606], [8.089, 5.605, 24.122], [2.842, 4.192, 24.6], [8.091, 3.078, 24.315], [1.085, 5.602, 24.119], [4.715, 9.536, 20.661], [2.88, 4.478, 22.482], [4.827, 7.823, 17.104], [9.811, 8.441, 20.862], [9.906, 6.964, 22.367], [2.844, 8.009, 26.131], [2.796, 1.77, 22.15], [4.583, 0.6, 21.955], [8.148, 7.384, 20.768], [6.344, 5.569, 26.078], [3.069, 6.976, 21.894], [6.344, 8.011, 26.136], [2.943, 8.455, 20.477], [6.349, 9.444, 24.608], [8.102, 0.354, 24.124], [1.129, 0.592, 22.111], [8.108, 5.88, 22.082], [6.342, 4.196, 24.605], [7.189, 5.781, 15.019], [9.841, 2.763, 26.132], [2.844, 0.32, 26.073], [8.095, 6.859, 25.706], [2.843, 2.761, 26.13], [0.895, 0.53, 17.779], [2.7, 9.674, 22.286], [1.096, 8.329, 24.308], [9.84, 5.57, 26.075], [2.847, 9.445, 24.606], [1.362, 1.825, 19.97], [8.167, 7.748, 18.121], [1.115, 0.891, 13.398], [7.756, 6.2, 18.002], [0.735, 5.683, 15.002], [9.122, 9.662, 14.716], [9.501, 7.995, 18.76], [10.039, 1.778, 22.002], [10.086, 2.083, 16.214], [4.631, 7.175, 19.568], [6.971, 8.468, 18.69], [2.814, -0.122, 19.27], [1.095, 3.258, 14.345], [9.261, 4.554, 19.093], [2.522, 4.155, 16.136], [7.438, 4.576, 14.244], [2.88, 3.52, 18.525], [2.423, 4.67, 17.644], [1.711, 4.632, 14.823], [9.559, 1.839, 18.751], [4.479, 9.992, 15.795], [8.142, 9.951, 20.627], [8.312, 8.162, 16.6], [6.021, 10.79, 13.752], [5.864, 9.983, 14.938], [3.918, 7.113, 18.202], [6.855, 3.788, 18.442], [7.906, 3.245, 14.618], [4.318, 8.373, 15.685], [3.094, 7.781, 15.212], [4.604, 1.967, 20.378], [8.484, 9.635, 16.003], [7.796, 4.87, 18.877], [-0.05, 2.854, 12.187], [6.959, 10.166, 16.061], [5.665, 8.363, 14.789], [9.054, 10.445, 17.236], [9.952, 1.281, 17.404], [1.45, 0.455, 19.21], [1.132, 2.302, 13.086], [2.647, 7.878, 18.431], [6.211, 0.324, 10.784]]}, "run_times": ["melt and quench of 2 cells with the learned potential PET-MAD, 64 runs (186 atoms): 3,452 to 8,199 s each on 4 vCPUs (AMD EPYC, Intel Xeon).", "r²SCAN relaxation, 126 runs (186 atoms): 158 to 898 s each on 16 vCPUs (AMD EPYC, Intel Xeon).", "HSE06 single point, 4 runs (186 atoms): 742 to 1,096 s each on 16 vCPUs (AMD EPYC)."]}